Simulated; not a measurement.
{"formula": "La2MgPd3Ge4", "space_group": "P-4m2", "property": "relaxed structure and formation energy", "method": {"name": "r²SCAN", "program": "dft", "known_error": "On alloys and other crystals with few anions or none in our tests, it missed measured formation enthalpies by 0.05 eV per atom and volumes by 1.5% on average. Its competing phases and elements may have used any of our builds. Put on one zero, their energies agreed within 0.13 meV per atom in nine of ten, but about one magnetic run in fifty ended in another state."}, "notes": ["A learned potential took the relaxation's first steps, and DFT finished it. No distortion of lower symmetry was looked for, except any that an order of spins or orbitals brings, so the crystal may be unstable against one.", "The hull is built from a list of measured and predicted phases of these elements, in the same method. Most of those were relaxed by a learned potential and then loosely by DFT, which in a few left the potential's cell as it was.", "In our tests the cohesive energies of 22 transition metals missed by 0.4 eV per atom on average, and a compound carries its elements' errors in proportion.", "The states at the Fermi level are averaged over about 0.1 eV.", "A label such as Pd1 counts that element's sites, in the structure's order.", "Our list of phases has no other structure of this formula, so none was compared."], "structure": {"cell": {"a": 4.332, "c": 10.688}, "sites": [["La", "2g", 0, 0.5, 0.2592], ["Mg", "1a", 0, 0, 0], ["Pd", "1b", 0.5, 0.5, 0], ["Pd", "2g", 0, 0.5, 0.6212], ["Ge", "1c", 0.5, 0.5, 0.5], ["Ge", "1d", 0, 0, 0.5], ["Ge", "2g", 0, 0.5, 0.855]], "relaxed_in": "r²SCAN", "before_relaxation": {"source": "a calculated one from the Alexandria database", "space_group": "P-4m2", "cell": {"a": 4.332, "c": 10.855}, "sites": [["La", "2g", 0, 0.5, 0.258], ["Mg", "1a", 0, 0, 0], ["Pd", "1b", 0.5, 0.5, 0], ["Pd", "2g", 0, 0.5, 0.6236], ["Ge", "1c", 0.5, 0.5, 0.5], ["Ge", "1d", 0, 0, 0.5], ["Ge", "2g", 0, 0.5, 0.8542]]}}, "values": {"formation_energy_eV_per_atom": -0.836, "energy_above_hull_meV_per_atom": 19, "cohesive_energy_eV_per_atom": 4.57, "band_gap_eV": 0.0, "states_at_fermi_level_per_eV_per_atom": 0.39, "unenhanced_sommerfeld_coefficient_mJ_per_K2_per_mol_of_atoms": 0.93, "density_g_per_cm3": 7.55, "volume_Å3_per_atom": 20.06, "magnetic_order": "none", "dimensions_of_bonding": 3, "is_polar": false, "nearest_neighbours_Å": {"Pd–Ge": 2.5, "Mg–Ge": 2.66, "La–Ge": 3.3}, "neighbours": {"La": "8 Ge (4 at 3.30 and 4 at 3.36 Å), 6 Pd (4 at 3.32 and 2 at 3.52 Å) and 2 Mg at 3.52 Å", "Mg": "4 Ge at 2.66 Å, 4 Pd at 3.06 Å and 4 La at 3.52 Å", "Pd1": "4 Ge at 2.66 Å, 4 Mg at 3.06 Å and 4 La at 3.52 Å", "Pd2": "5 Ge (1 at 2.50 and 4 at 2.52 Å) and 4 La at 3.32 Å", "Ge1 and Ge2": "4 Pd at 2.52 Å, 4 Ge at 3.06 Å and 4 La at 3.36 Å", "Ge3": "3 Pd (1 at 2.50 and 2 at 2.66 Å), 2 Mg at 2.66 Å and 4 La at 3.30 Å"}, "lowest_mixture_of_other_formulas": [{"formula": "LaPd2Ge2", "space_group": "I4/mmm", "share_of_atoms": 0.5, "formation_energy_eV_per_atom": -0.886, "structure_is_from": "the Materials Project"}, {"formula": "LaMgPdGe2", "space_group": "I-4m2", "share_of_atoms": 0.5, "formation_energy_eV_per_atom": -0.824, "structure_is_from": "OQMD"}], "energy_above_that_mixture_meV_per_atom": 19}, "notes_on_the_results": {"notes": ["The formation energy is relative to double hcp La, hcp Mg, fcc Pd (ferromagnetic in r²SCAN, unlike the real metal; the moments lower that metal by about 10 meV per Pd atom) and diamond Ge.", "No lower state came from starting with parallel or opposed spins."]}, "run_times": {"relaxation_and_ground_state": ["The learned potential PET-MAD, first guess at the structure, which DFT may not use (10 atoms): 14 s on 4 vCPUs (Intel Xeon).", "r²SCAN single point, 9 runs (10 atoms): from 16 s (192 k-points, light settings) to 34 s (432 k-points) on 4 vCPUs (AMD EPYC), summing to 3.7 min.", "r²SCAN single point, 3 runs (20 atoms, spin-polarised, light settings): from 12 s to 15 s (both of those: 98 k-points) on 16 vCPUs (AMD EPYC), summing to 40 s.", "r²SCAN relaxation (10 atoms, 196 k-points, 5 steps): 11 s on 16 vCPUs (AMD EPYC).", "r²SCAN single point with band energies (10 atoms, 256 k-points, bands at 121 k-points): 17 s on 16 vCPUs (AMD EPYC).", "Together these used 34 vCPU-minutes."]}}